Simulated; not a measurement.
{"series": "Rh(C2H4)(CO)2* → Rh(CO)2* + C2H4*, on the clean faces of conductors", "what_changes": "the face", "about": "These values are gathered from the members' own records, and the series may have further members that aren't given here. A pair of members is compared in the methods that have both. The methods disagree on it if two put it in opposite orders, each by more than any stated margin, and it's otherwise too close to tell if one is within that margin. Signs are counted likewise. A percentage is null where the mean size is within the margin. Agreement between methods doesn't show that they're right.", "quantities": [{"quantity": "the reaction's energy, in eV", "methods_and_checks": ["Plane-wave PAW DFT. rev-vdW-DF2 made the structures and vibrations, from starts that learned potentials proposed, and r²SCAN+rVV10, optB88-vdW and RPBE are single points on those structures. optB88-vdW is close kin to rev-vdW-DF2, so their agreement shows little, and RPBE has no dispersion, so it binds large fragments too weakly. A star marks what is adsorbed. Each fragment is alone in its cell on a clean face, where a film that grows is crowded and rough. Energies are electronic, with no zero-point energy unless they say so. Against 9 binding energies of H, O and small molecules on Ru, Rh and Ir, derived from measurements, the mean absolute error was 0.33 eV (29% of the mean size) in rev-vdW-DF2, 0.49 (43%) in r²SCAN+rVV10, 0.33 (29%) in optB88-vdW and 0.29 (25%) in RPBE. In rev-vdW-DF2, all of them were too strong. RPBE's error is mostly that of NH₃ and two alkanes, which it binds too weakly or not at all. In rev-vdW-DF2, 7 differences between them of over 0.2 eV (0.61 on average) were 25% off, and 100% had the right sign. So rev-vdW-DF2 missed our pass mark (0.2 eV and 25%, with differences under 50% off and 85% right in sign). Trends between faces are barely tested. No measured case had a halogen, a precursor or a large ligand, or was on Mo or a compound. In all 26 whole reactions that were checked against tabulated enthalpies (of metal halides, carbonyls and RuO₄), all four methods put the way from the gaseous precursor to the film too far uphill, by a mean 1.6 to 1.9 eV a molecule (47% to 57% of the mean size). Their spread doesn't show this error, and how it's shared among the steps is unknown."], "members": [{"member": "Rh(111)", "note": "Rh(C2H4)(CO)2* has a ligand that touches its Rh only by another atom than the usual C, which is 2.64 Å away. Rh(CO)2* has a ligand that touches its Rh only by another atom than the usual C, which is 2.59 Å away.", "rev-vdW-DF2": 0.2, "r²SCAN+rVV10": 0.13, "optB88-vdW": 0.22, "RPBE": 0.36}, {"member": "RhAl(110)", "rev-vdW-DF2": -0.14, "r²SCAN+rVV10": -0.19, "optB88-vdW": -0.07, "RPBE": -0.1}], "agreement": {"margin": 0.05, "all methods but RPBE": {"on_each_member's_sign": {"agree": 2, "disagree": 0}, "on_each_pair's_order": {"agree": 1, "disagree": 0}}, "all methods": {"on_each_member's_sign": {"agree": 2, "disagree": 0}, "on_each_pair's_order": {"agree": 1, "disagree": 0}}, "r²SCAN+rVV10 against rev-vdW-DF2": {"on_each_member's_sign": {"agree": 2, "disagree": 0}, "on_each_pair's_order": {"agree": 1, "disagree": 0}, "mean_difference": -0.06, "mean_absolute_difference_as_percent_of_the_mean_size": 35.3, "mean_absolute_difference_in_changes_between_members_as_percent_of_their_mean_size": 5.9}, "optB88-vdW against rev-vdW-DF2": {"on_each_member's_sign": {"agree": 2, "disagree": 0}, "on_each_pair's_order": {"agree": 1, "disagree": 0}, "mean_difference": 0.045, "mean_absolute_difference_as_percent_of_the_mean_size": 26.5, "mean_absolute_difference_in_changes_between_members_as_percent_of_their_mean_size": 14.7}, "RPBE against rev-vdW-DF2": {"on_each_member's_sign": {"agree": 2, "disagree": 0}, "on_each_pair's_order": {"agree": 1, "disagree": 0}, "mean_difference": 0.1, "mean_absolute_difference_as_percent_of_the_mean_size": 58.8, "mean_absolute_difference_in_changes_between_members_as_percent_of_their_mean_size": 35.3}}}, {"quantity": "the barrier, as the rise from the reactants to the highest of them, the top and the products, in eV", "methods_and_checks": ["Plane-wave PAW DFT. rev-vdW-DF2 made the structures and vibrations, from starts that learned potentials proposed, and r²SCAN+rVV10, optB88-vdW and RPBE are single points on those structures. optB88-vdW is close kin to rev-vdW-DF2, so their agreement shows little, and RPBE has no dispersion, so it binds large fragments too weakly. A star marks what is adsorbed. Each fragment is alone in its cell on a clean face, where a film that grows is crowded and rough. Energies are electronic, with no zero-point energy unless they say so. Against 15 barriers of small molecules on Ru, Rh, Ir and NiAl, derived from measurements (three are those of functionals that match molecular beams, one of them RPBE), the mean absolute error was 0.41 eV (46% of the mean size) in rev-vdW-DF2, 0.50 (55%) in r²SCAN+rVV10, 0.35 (39%) in optB88-vdW and 0.16 (18%) in RPBE. On average rev-vdW-DF2 put the 7 from the gas 0.56 eV (77%) too low, the 5 splittings on the surface 0.29 eV (31%) too low and the 3 recombinations 0.28 eV (22%) too high. In rev-vdW-DF2, 29 differences between them of over 0.2 eV (0.87 on average) were 58% off, and 86% had the right sign. So rev-vdW-DF2 missed our pass mark (0.2 eV and 25%, with differences under 50% off and 85% right in sign). RPBE met it. Trends between faces are barely tested. No measured case had a halogen, a precursor or a large ligand, or was on Mo or a silicide. In all 26 whole reactions that were checked against tabulated enthalpies (of metal halides, carbonyls and RuO₄), all four methods put the way from the gaseous precursor to the film too far uphill, by a mean 1.6 to 1.9 eV a molecule (47% to 57% of the mean size). Their spread doesn't show this error, and how it's shared among the steps is unknown."], "members": [{"member": "Rh(111)", "note": "The reactants are still whole on both sides of this saddle, so it only changes how they're bound. Rh(C2H4)(CO)2* has a ligand that touches its Rh only by another atom than the usual C, which is 2.64 Å away. Rh(CO)2* has a ligand that touches its Rh only by another atom than the usual C, which is 2.59 Å away.", "rev-vdW-DF2": 0.71, "r²SCAN+rVV10": 0.7, "optB88-vdW": 0.72, "RPBE": 0.9}, {"member": "RhAl(110)", "rev-vdW-DF2": 0.65, "r²SCAN+rVV10": 0.67, "optB88-vdW": 0.58, "RPBE": 0.56}], "agreement": {"margin": 0.05, "all methods but RPBE": {"on_each_member's_sign": {"agree": 2, "disagree": 0}, "on_each_pair's_order": {"agree": 0, "disagree": 0, "too_close_to_tell": 1}}, "all methods": {"on_each_member's_sign": {"agree": 2, "disagree": 0}, "on_each_pair's_order": {"agree": 0, "disagree": 0, "too_close_to_tell": 1}}, "r²SCAN+rVV10 against rev-vdW-DF2": {"on_each_member's_sign": {"agree": 2, "disagree": 0}, "on_each_pair's_order": {"agree": 0, "disagree": 0, "too_close_to_tell": 1}, "mean_difference": 0.005, "mean_absolute_difference_as_percent_of_the_mean_size": 2.2, "mean_absolute_difference_in_changes_between_members_as_percent_of_their_mean_size": 50.0}, "optB88-vdW against rev-vdW-DF2": {"on_each_member's_sign": {"agree": 2, "disagree": 0}, "on_each_pair's_order": {"agree": 1, "disagree": 0}, "mean_difference": -0.03, "mean_absolute_difference_as_percent_of_the_mean_size": 5.9, "mean_absolute_difference_in_changes_between_members_as_percent_of_their_mean_size": 133.3}, "RPBE against rev-vdW-DF2": {"on_each_member's_sign": {"agree": 2, "disagree": 0}, "on_each_pair's_order": {"agree": 1, "disagree": 0}, "mean_difference": 0.05, "mean_absolute_difference_as_percent_of_the_mean_size": 20.6, "mean_absolute_difference_in_changes_between_members_as_percent_of_their_mean_size": 466.7}}}]}